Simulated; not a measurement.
{"formula": "LaCuPF", "space_group": "P4/nmm", "property": "electric field gradients and quadrupole couplings", "method": {"name": "r²SCAN", "program": "dft", "known_error": "In our tests on 74 crystals, 83 quadrupole couplings of various elements lay typically 10% from the measured ones, and within 25% four times in five, though small ones can be far off."}, "notes": ["The gradients are for atoms at rest. Vzz is the tensor's principal value of largest size. A coupling is the size of eQVzz/h, for the isotope's tabulated quadrupole moment Q (Stone, IAEA, INDC(NDS)-0833, 2021).", "The remaining notes are on the crystal's structure and ground state.", "r²SCAN puts Cu's and Ag's filled d levels too high, so such a compound's gap is typically 0.6 to 1.1 eV too narrow, and can close."], "caution": "Some of these results are doubtful; see the notes after them.", "structure": {"origin_choice": 2, "cell": {"a": 3.923, "c": 8.569}, "sites": [["La", "2c", 0.25, 0.25, 0.3076], ["Cu", "2a", 0.75, 0.25, 0], ["P", "2c", 0.25, 0.25, 0.8374], ["F", "2b", 0.75, 0.25, 0.5]], "relaxed_in": "r²SCAN", "starting_structure": "a calculated one from the Alexandria database"}, "values": {"sites": {"La": {"Vzz_1e21_V_per_m2": 2.15, "asymmetry": 0.0, "isotope": "139La", "quadrupole_coupling_size_MHz": 10.7, "highest_NQR_line_MHz": 2.3}, "Cu": {"Vzz_1e21_V_per_m2": 0.25, "asymmetry": 0.0, "Vzz_axis": "along c", "isotope": "63Cu", "quadrupole_coupling_size_MHz": 1.31, "highest_NQR_line_MHz": 0.656}, "P": {"Vzz_1e21_V_per_m2": 0.75, "asymmetry": 0.0}, "F": {"Vzz_1e21_V_per_m2": 1.74, "asymmetry": 0.0}}}, "ground_state": {"method": "r²SCAN", "program": "dft", "energy_above_hull_meV_per_atom": 0, "magnetic_order": "none"}, "notes_on_the_results": {"notes": ["By Löwdin's projections, Cu's d orbitals hold 9.72 electrons, and dxy + dx²−y² − (dxz + dyz)/2 − dz² is +0.03, with z along the axis of Vzz. These counts move charge from anions to cations, so they compare only between sites with like neighbours, and to about 0.03 electron. A positive imbalance makes Vzz more positive, but uneven p orbitals, which aren't counted, often outweigh it.", "At La, P and F, a coarser mesh of k-points may change the gradient by up to a quarter, or by 0.04 × 10²¹ V/m² where it is small."]}, "run_times": {"this_property": ["r²SCAN single point with electric field gradients (8 atoms, 3,072 k-points): 15 s on 16 vCPUs (AMD EPYC).", "r²SCAN single point with electric field gradients (8 atoms, 1,440 k-points): 21 s on 4 vCPUs (AMD EPYC).", "r²SCAN single point (8 atoms, 648 k-points): 17 s on 4 vCPUs (AMD EPYC).", "Together these used 6.5 vCPU-minutes."]}}